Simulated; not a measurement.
{"formula": "BaTmAgSe3", "space_group": "Cmcm", "property": "band gap", "method": {"name": "HSE06, without phonons or spin–orbit coupling", "program": "our DFT code", "known_error": "In our tests on 80 compounds of Cu or Ag, HSE06 missed the measured gap by 0.35 eV on average, and was usually too narrow."}, "notes": ["Real 4f levels can lie within the gap, and absorb light below it.", "Coordinates of k are in the reciprocal axes of the conventional cell.", "The remaining notes are on the crystal's structure and ground state.", "Tm is calculated as trivalent, with its 4f electrons held in the core, so their moment and levels are left out. Its PAW file is pslibrary's, regenerated with an added f projector that was set by agreement with VASP.", "Tm's empty 4f level may really lie below the conduction band, and narrow the gap."], "values": {"band_gap_eV": 2.04, "gap_type": "indirect", "valence_top_at": "Γ", "conduction_bottom_at": "zone-boundary point k = (0, 1, 0)", "least_direct_gap_eV": 2.37, "least_direct_gap_at": "zone-boundary point k = (0, 1, 0)"}, "structure": {"cell": {"a": 4.215, "b": 14.067, "c": 10.576}, "sites": [["Ag", "4c", 0, 0.4672, 0.25], ["Ba", "4c", 0, 0.7507, 0.25], ["Tm", "4a", 0, 0, 0], ["Se", "4c", 0, 0.0777, 0.25], ["Se", "8f", 0, 0.3645, 0.0463]], "relaxed_in": "r²SCAN+rVV10", "starting_structure": "a calculated one from the Alexandria database"}, "ground_state": {"method": "r²SCAN+rVV10", "program": "our DFT code", "energy_above_hull_meV_per_atom": 0, "band_gap_eV": 1.59, "magnetic_order_without_4f_moments": "none"}, "run_times": {"this_property": ["Our DFT code, HSE06 single point (12 atoms, 48 k-points): 92 s on 16 vCPUs (Intel Xeon)."]}}